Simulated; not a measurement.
{"formula": "Sr2Pb2DyCu3O8", "space_group": "P4/mmm", "property": "phonon spectrum", "method": {"name": "harmonic phonons by finite displacements in r²SCAN", "program": "Our DFT code for the forces and phonopy 4.13 for the interpolation, with our own scripts for the force constants and sums", "known_error": "In our tests of r²SCAN, 11 of 136 crystals with a measured structure had an imaginary mode, and in 7 crystals whose lowest mode was at 20i to 73i cm⁻¹, VASP's lay within 9 cm⁻¹ of it."}, "notes": ["The force constants are from frozen waves at 6 distinct wavevectors, on a superlattice that is at least 7 Å across.", "The LO–TO splitting is from Born charges and ε∞ found by perturbation theory in our DFT code with PBEsol+U, on the crystal as relaxed in PBEsol+U, with a U of 7 eV on Cu, so the longitudinal modes and the highest frequency are less sure than the rest.", "The optical frequencies at Γ are without the shift of the longitudinal modes.", "The zone's boundary is listed only where a wave doubles the cell.", "The dispersion's lines are in the reciprocal axes of the conventional cell, and run from Γ up to the wave that doubles the primitive cell. A point with * is interpolated, which is least sure for the lowest branches, and can make a real mode imaginary. At ζ = 0 the longitudinal modes have their shift for that direction. On a superlattice under 10 Å across, a low mode with * can be off by half or more, as one was in our test of HfVGe.", "A negative frequency is an imaginary one.", "The vibrations are calculated without spin–orbit coupling, which can shift them with such heavy atoms.", "Our tests of these vibrations against measurement had no crystal with a partly filled 4f shell in the core.", "The remaining notes are on the crystal's structure and ground state.", "Dy is calculated as trivalent, with its 4f electrons held in the core, so their moment and levels are left out. Its PAW file is pslibrary's, regenerated with an added f projector that was set by agreement with VASP.", "r²SCAN binds monovalent Cu in oxides too weakly against divalent Cu and the metal, by about 0.1 eV for each Cu atom in our test against measurement. So it makes Cu₂O unstable against CuO and Cu, though the real one is stable.", "The ground state's values with spin–orbit coupling are our DFT code's without it, plus the changes that VASP finds in r²SCAN, since our DFT code can't add it with our PAW files that hold 4f electrons in the core.", "r²SCAN can choose the wrong magnetic order, or give one to a crystal that really has none."], "caution": "Some of these results are doubtful; see the notes after them.", "structure": {"cell": {"a": 3.801, "c": 15.772}, "sites": [["Sr", "2g", 0, 0, 0.22], ["Pb", "2h", 0.5, 0.5, 0.3868], ["Dy", "1a", 0, 0, 0], ["Cu", "1b", 0, 0, 0.5], ["Cu", "2h", 0.5, 0.5, 0.1027], ["O", "2g", 0, 0, 0.3832], ["O", "2h", 0.5, 0.5, 0.2502], ["O", "4i", 0, 0.5, 0.0917]], "relaxed_in": "r²SCAN", "starting_structure": "a calculated one from the Materials Project"}, "values": {"has_imaginary_modes": true, "most_imaginary_frequency_cm-1": -158, "most_imaginary_at": "M", "highest_frequency_cm-1": 677, "optical_frequencies_at_gamma_cm-1": [-113, -113, -56, -56, 35, 35, 49, 49, 85, 85, 91, 92, 93, 93, 140, 144, 144, 147, 153, 155, 155, 167, 167, 176, 179, 190, 190, 192, 192, 192, 307, 331, 345, 345, 383, 383, 434, 493, 506, 566, 587, 640, 640, 644, 644], "highest_longitudinal_frequency_at_gamma_cm-1": 670, "frequencies_at_zone_boundary_cm-1": {"M": [-158, -158, -115, -115, 51, 66, 66, 80, 80, 82, 99, 99, 125, 125, 125, 125, 128, 133, 134, 134, 152, 154, 155, 161, 161, 200, 200, 202, 231, 231, 269, 269, 308, 308, 321, 321, 332, 332, 440, 441, 457, 485, 489, 517, 531, 574, 643, 651], "A": [-158, -158, -115, -115, 51, 65, 65, 81, 81, 82, 99, 103, 117, 125, 125, 125, 125, 134, 134, 145, 151, 151, 156, 160, 160, 202, 202, 202, 230, 230, 269, 269, 308, 308, 321, 321, 332, 332, 439, 441, 458, 485, 489, 521, 527, 574, 643, 651], "Z": [-113, -113, -56, -56, 15, 15, 27, 27, 51, 52, 54, 54, 82, 82, 94, 94, 109, 138, 144, 144, 151, 156, 156, 157, 167, 167, 176, 179, 190, 190, 193, 193, 200, 331, 345, 345, 383, 383, 408, 433, 506, 524, 566, 604, 640, 640, 644, 644], "X": [28, 34, 71, 78, 84, 85, 88, 90, 97, 98, 104, 105, 117, 121, 124, 143, 146, 166, 169, 177, 185, 189, 193, 196, 212, 213, 246, 254, 261, 285, 288, 302, 302, 305, 319, 330, 367, 369, 385, 449, 458, 461, 530, 579, 584, 593, 623, 631], "R": [28, 34, 76, 77, 81, 84, 85, 92, 98, 101, 103, 110, 117, 117, 127, 132, 150, 166, 171, 175, 185, 189, 193, 196, 213, 213, 246, 259, 264, 278, 285, 299, 302, 319, 319, 320, 367, 370, 384, 449, 458, 461, 529, 579, 584, 593, 623, 631]}, "dispersion_cm-1": {"(ζ, 0, 0)": {"ζ = 0": [-113, -113, -56, 0, 0, 0, 35, 35, 46, 49, 74, 85, 85, 91, 92, 93, 101, 140, 144, 144, 147, 153, 155, 161, 167, 176, 179, 190, 190, 192, 192, 192, 246, 307, 331, 345, 383, 383, 386, 434, 493, 506, 566, 587, 640, 640, 644, 670], "ζ = 1/4*": [-14, 23, 49, 52, 69, 78, 79, 80, 87, 87, 100, 101, 110, 117, 123, 123, 134, 149, 153, 154, 160, 165, 169, 191, 194, 200, 201, 209, 224, 225, 237, 237, 281, 295, 331, 333, 375, 382, 386, 429, 467, 480, 535, 581, 622, 632, 638, 647], "ζ = 1/2": [28, 34, 71, 78, 84, 85, 88, 90, 97, 98, 104, 105, 117, 121, 124, 143, 146, 166, 169, 177, 185, 189, 193, 196, 212, 213, 246, 254, 261, 285, 288, 302, 302, 305, 319, 330, 367, 369, 385, 449, 458, 461, 530, 579, 584, 593, 623, 631]}, "(ζ, ζ, 0)": {"ζ = 0": [-113, -113, -56, 0, 0, 0, 35, 35, 46, 49, 74, 85, 85, 91, 92, 93, 101, 140, 144, 144, 147, 153, 155, 161, 167, 176, 179, 190, 190, 192, 192, 192, 246, 307, 331, 345, 383, 383, 386, 434, 493, 506, 566, 587, 640, 640, 644, 670], "ζ = 1/4*": [5, 47, 48, 59, 62, 84, 86, 90, 102, 102, 105, 110, 112, 117, 119, 133, 136, 144, 145, 160, 161, 183, 184, 194, 206, 216, 217, 218, 233, 251, 251, 252, 271, 291, 301, 305, 331, 356, 422, 457, 460, 471, 531, 571, 574, 578, 647, 667], "ζ = 1/2": [-158, -158, -115, -115, 51, 66, 66, 80, 80, 82, 99, 99, 125, 125, 125, 125, 128, 133, 134, 134, 152, 154, 155, 161, 161, 200, 200, 202, 231, 231, 269, 269, 308, 308, 321, 321, 332, 332, 440, 441, 457, 485, 489, 517, 531, 574, 643, 651]}, "(0, 0, ζ)": {"ζ = 0": [-113, -113, -56, -56, 0, 0, 0, 35, 35, 49, 49, 85, 85, 92, 92, 93, 93, 140, 144, 144, 149, 155, 155, 157, 167, 167, 176, 179, 190, 190, 192, 192, 199, 331, 345, 345, 383, 383, 420, 434, 506, 522, 566, 602, 640, 640, 644, 644], "ζ = 1/4*": [-113, -113, -56, -56, 9, 9, 26, 31, 31, 51, 51, 74, 84, 84, 94, 94, 104, 139, 144, 144, 150, 155, 155, 157, 167, 167, 176, 179, 190, 190, 193, 193, 199, 331, 345, 345, 383, 383, 414, 434, 506, 523, 566, 603, 640, 640, 644, 644], "ζ = 1/2": [-113, -113, -56, -56, 15, 15, 27, 27, 51, 52, 54, 54, 82, 82, 94, 94, 109, 138, 144, 144, 151, 156, 156, 157, 167, 167, 176, 179, 190, 190, 193, 193, 200, 331, 345, 345, 383, 383, 408, 433, 506, 524, 566, 604, 640, 640, 644, 644]}}, "density_of_states": {"bin_width_cm-1": 40, "percent_of_modes": [3, 8, 17, 13, 10, 9, 6, 6, 4, 2, 2, 4, 2, 3, 4, 2, 3], "percent_imaginary": 2.1}, "mean_frequency_cm-1": null, "zero_point_energy_meV_per_atom": null, "vibrational_entropy_J_per_K_mol_atoms": null, "isochoric_heat_capacity_J_per_K_mol_atoms": null}, "ground_state": {"method": "r²SCAN", "program": "our DFT code", "energy_above_hull_meV_per_atom": 13, "magnetic_order_without_4f_moments": "antiferromagnetic"}, "notes_on_the_results": {"notes": ["There are imaginary modes at 4 of the 6 wavevectors that were calculated. The lowest calculated mode is 158i cm⁻¹ at M. It has 91% of its kinetic energy on O, and moves the atoms mostly perpendicular to c. O moves furthest. So the crystal would distort at 0 K, unless zero-point motion prevents it. Heat can make such a structure stable, which harmonic phonons can't show.", "The sums over the modes don't count as values, since they need every mode to be real. With every imaginary mode, which is 2.1% of all, taken as a real one of the same size, the sums over the zone give a mean frequency of 245 cm⁻¹, a zero-point energy of 45.6 meV per atom, and at 298 K an entropy of 29.4 and a heat capacity of 21.5 J/(K·mol of atoms).", "The forces are those of its calculated antiferromagnetic order at 0 K.", "The remaining notes are on the crystal's structure and ground state.", "The ground state's band edges weren't searched for again with spin–orbit coupling, so its gap with that may be too wide.", "Without a U, the gap in r²SCAN of a compound with moments on an open d shell can be several times too narrow."]}, "run_times": {"this_property": ["Our DFT code, r²SCAN single point, 50 runs (spin-polarised): from 52 s (32 atoms, 128 k-points) to 5.5 min (64 atoms, 64 k-points) on 16 vCPUs (AMD EPYC), summing to 2.9 h.", "Our DFT code, PBEsol+U single point, 2 runs (32 atoms, 18 k-points, spin-polarised): 65 to 78 s each on 4 vCPUs (AMD EPYC).", "Our DFT code, PBEsol+U single point, 2 runs (32 atoms, spin-polarised): 53 s (100 k-points) and 64 s (128 k-points) on 16 vCPUs (AMD EPYC).", "Our DFT code, PBEsol+U search for the lowest filling of the orbitals (32 atoms, 9 k-points, spin-polarised, light settings): 32 s on 4 vCPUs (AMD EPYC).", "Our DFT code, PBEsol+U relaxation (32 atoms, 50 k-points, spin-polarised, 9 steps): 3.3 min on 16 vCPUs (AMD EPYC).", "Our DFT code, PBEsol+U single point with band energies, 2 runs (32 atoms, 100 k-points, spin-polarised): 54 s (bands at 6 k-points) and 90 s (bands at 41 k-points) on 16 vCPUs (AMD EPYC).", "Our DFT code, PBEsol+U DFPT permittivity and Born charges with their ground state (32 atoms, 100 k-points, 576-point k-mesh for the field's response in a reduced basis, spin-polarised): 11 min on 32 vCPUs (AMD EPYC).", "phonopy, phonon spectrum and thermal properties from given force constants (16 atoms): 3 s on 4 vCPUs (AMD EPYC).", "phonopy, phonon density of states from given force constants (16 atoms): 1 s on 4 vCPUs (AMD EPYC).", "phonopy, phonon dispersion from given force constants (16 atoms): 2 s on 4 vCPUs (AMD EPYC).", "Together these used 54 vCPU-hours."]}}